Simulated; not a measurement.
{"property": "how strain changes a hop's barrier", "host": "rock-salt MgO", "formula": "MgO", "defect": "N on a site of O paired with a vacancy of O", "symbol": "N_O–v_O", "method": "Plane-wave PAW DFT, in a supercell of 160 sites with one k-point away from Γ, Gaussian smearing of 0.01 eV and no symmetry, at 0 K and without vibrations, dispersion or spin–orbit coupling. The starts are the lowest form and the highest saddle of the lowest path for long-range travel that a search with elastic bands had found in r²SCAN, without strain and with an older build. That path keeps the vacancy within 4.3 Å of the guest. r²SCAN relaxed the atoms to 0.005 eV/Å without strain, and to 0.01 at each strain of the series. The saddle, to twice those forces, came from a minimum-mode search that tested its curvature and order once but not its ends, and was mostly followed by relaxations across that mode and our own Newton steps along it. HSE06 and PBEsol each moved the atoms again, without strain. Each method has its own lattice and elastic constants, and its cutoff's middle is 570 eV in r²SCAN, 510 eV in HSE06 and 510 eV in PBEsol. Each relaxed cell was searched for lower electronic states. A strained one starts from the unstrained structure and magnetic order, so another form may come lower under strain. Dipoles come from the stress less the perfect supercell's, averaged over the defect's own symmetry. Charged formation energies have Kumagai and Oba's correction, with r²SCAN's static permittivity and its slope in the strain. Their dipoles take the band edge's own slope, in place of the program's estimated offset. A barrier is a plain difference of energies.", "known_error": "This kind missed its check against measurements. The main methods missed five measured migration volumes, all small, by 93% of their mean size on average. Only one was in a host with a gap, germanium, where r²SCAN has the right sign but over twice the size. No saddle's anisotropy was checked. A migration volume can depend on the supercell's size, mostly in oxides and Ge. In r²SCAN a larger supercell changed 13 of 77 migration volumes by over 10% and 0.5 Å³, with a median of 19% among those. Ten of them were among the 32 in oxides, and two among the five in Ge.", "definitions": "Strain and stress are positive in tension. The conventional cell's a lies along x and its b in the plane of x and y, and tensors are listed as xx, yy, zz, yz, xz and xy. The elastic dipole is minus the formation energy's slope in the strain, with the atoms' chemical potentials fixed. The relaxation volume is that energy's slope in the pressure, where 1 Å³ is 6.24 meV/GPa. It's the crystal's change of volume at a fixed number of sites. An atom's listed neighbours are only its nearest, and may leave out bonds that are over about a tenth longer. So these volumes and the series leave out the new site that a vacancy's atom may take elsewhere, which its formation volume and enthalpy would include. A charged defect's values depend on where its electrons go, and have the Fermi level tied to the valence band's top unless they name the conduction band. Where a strain splits either edge, dipoles and slopes take its mean. The barrier is the saddle's energy over the lowest form's, which needn't lie beside it, and leaves out the defect's formation. The migration dipole is the saddle's less the mean over the lowest form's orientations, and a positive migration volume means that pressure raises the barrier. Under biaxial strain the crystal is a film on the named plane with a free face, and under uniaxial stress a bar along the named direction with free sides, both by linear elasticity. Slopes are for the printed orientation under each equivalent plane or direction. The series takes at each sign the one that lowers the energy most, as if the defect could turn, and does so for the form and the saddle separately, so it gives the easiest copy of this hop, which needn't be enough for long-range travel. The barrier's slopes hold only while a strain splits the lowest form's orientations by less than kT.", "notes": ["Another form lay within 0.15 eV of the lowest, and could fall below it under strain.", "This charge needn't be the stable one at a given Fermi level.", "The series changes the barrier by more than the margin at which the search met another saddle on this path. No such rival was strained, so at the larger strains this needn't be the barrier to travel.", "At some strains the program doubted the state or energy of the saddle (replaced_spins)."], "host_crystal": {"space_group": "Fm-3m", "a_b_c_Å": {"r²SCAN": [4.204, 4.204, 4.204], "HSE06": [4.202, 4.202, 4.202], "PBEsol": [4.215, 4.215, 4.215]}, "volume_per_atom_Å3": {"r²SCAN": 9.29, "HSE06": 9.27, "PBEsol": 9.36}, "bulk_modulus_GPa": {"r²SCAN": 167, "HSE06": 167, "PBEsol": 157}, "elastic_constants_in_r²SCAN_GPa": {"C11": 310, "C12": 95, "C44": 157}, "band_gap_eV": {"r²SCAN": 5.69, "HSE06": 6.55, "PBEsol": 4.62}, "gap_under_pressure_meV_per_GPa": {"r²SCAN": 61.2, "HSE06": 64.5, "PBEsol": 61.0}}, "lowest_form": {"charge": -1, "net_spin_μB": 0, "structure_in_r²SCAN": {"point_group_within_0.1_Å": "mm2", "in_words": "One N has 6 Mg at 2.05 to 2.06 Å, and lies on a site of O, which in the perfect crystal has 6 neighbours at a mean 2.10 Å. A site of O, which in the perfect crystal has 6 neighbours at a mean 2.10 Å, is empty, with 6 Mg at 2.10 to 2.12 Å from its middle.", "nearest_atoms_Å": ["N -1.05 -1.05 0.00", "Mg -1.08 1.00 0.00", "Mg 1.00 -1.08 0.00", "Mg -3.11 -1.05 0.00", "Mg -1.05 -1.05 -2.06", "Mg -1.05 -1.05 2.06", "Mg -1.05 -3.11 0.00", "Mg 1.05 3.15 0.00", "Mg 3.15 1.05 0.00", "Mg 1.04 1.04 -2.11", "Mg 1.04 1.04 2.11"]}, "Bader_charges_and_volumes_in_r²SCAN": "N -2.45 e and 16.6 Å³; the perfect host's Mg +1.74 e and 4.4 Å³; the perfect host's O -1.74 e and 14.1 Å³", "elastic_dipole_eV": {"r²SCAN": [7.0, 7.0, 7.5, 0.0, 0.0, -0.4], "HSE06": [7.1, 7.1, 7.6, 0.0, 0.0, -0.3], "PBEsol": [6.7, 6.7, 7.2, 0.0, 0.0, -0.3]}, "relaxation_volume_Å3": {"r²SCAN": 6.9, "HSE06": 7.0, "PBEsol": 7.0}, "relaxation_volume_with_the_Fermi_level_at_the_conduction_band_Å3": {"r²SCAN": -2.9, "HSE06": -3.3, "PBEsol": -2.8}}, "saddle": {"charge": -1, "net_spin_μB": 0, "structure_in_r²SCAN": {"point_group_within_0.1_Å": "mmm", "in_words": "One N lies between the sites, with 2 Mg at 1.85 Å. A site of O, which in the perfect crystal has 6 neighbours at a mean 2.10 Å, is empty, with 2 Mg at 1.91 Å, 2 Mg at 2.16 Å and 2 Mg at 2.37 Å from its middle. A second has the same distances. The host's other largest moves are Mg by 0.36 Å and Mg by 0.36 Å.", "nearest_atoms_Å": ["N 0.00 0.00 0.00", "Mg -1.30 1.31 0.00", "Mg 1.31 -1.31 0.00", "Mg -0.95 -0.96 -1.91", "Mg 0.96 0.96 -1.91", "Mg -0.96 -0.96 1.91", "Mg 0.95 0.96 1.91", "Mg -3.21 -1.06 0.00", "Mg 1.06 3.21 0.00", "Mg -1.06 -3.21 0.00", "Mg 3.21 1.06 0.00"]}, "Bader_charges_and_volumes_in_r²SCAN": "N -2.51 e and 19.4 Å³", "elastic_dipole_eV": {"r²SCAN": [19.8, 19.8, 10.1, 0.0, 0.0, -9.1], "HSE06": [19.9, 19.9, 10.6, 0.0, 0.0, -9.1], "PBEsol": [19.2, 19.2, 10.2, 0.0, 0.0, -8.9]}, "relaxation_volume_Å3": {"r²SCAN": 15.9, "HSE06": 16.1, "PBEsol": 16.5}, "relaxation_volume_with_the_Fermi_level_at_the_conduction_band_Å3": {"r²SCAN": 6.1, "HSE06": 5.8, "PBEsol": 6.8}}, "hop": {"largest_moves_between_its_ends": "N by (2.1, 2.1, 0.0) Å", "barrier_eV": {"r²SCAN": 5.23, "HSE06": 5.27, "PBEsol": 4.64}, "migration_dipole_eV": {"r²SCAN": [12.7, 12.7, 2.9, 0.0, 0.0, -9.1], "HSE06": [12.6, 12.6, 3.3, 0.0, 0.0, -9.1], "PBEsol": [12.4, 12.4, 3.4, 0.0, 0.0, -8.9]}, "migration_volume_Å3": {"r²SCAN": 9.0, "HSE06": 9.1, "PBEsol": 9.6}, "slopes_of_the_barrier": {"meV_per_%_of_biaxial_strain": {"(0 0 1)": {"r²SCAN": -235, "HSE06": -231, "PBEsol": -227}, "(0 1 0), (1 0 0)": {"r²SCAN": -78, "HSE06": -79, "PBEsol": -81}}, "meV_per_%_of_strain_under_uniaxial_stress": {"[1 1 0]": {"r²SCAN": -16, "HSE06": -15, "PBEsol": -13}, "[1 -1 0]": {"r²SCAN": -208, "HSE06": -205, "PBEsol": -201}, "[1 0 -1], [0 1 1], [1 0 1], [0 1 -1]": {"r²SCAN": -37, "HSE06": -38, "PBEsol": -38}}}, "classical_rates_with_an_assumed_prefactor_of_1e13_per_s": {"at_400_°C": {"log10_of_hops_per_s": {"r²SCAN": -26.2, "HSE06": -26.4, "PBEsol": -21.8}, "factor_at_1_GPa_of_pressure": {"r²SCAN": 0.38, "HSE06": 0.37, "PBEsol": 0.36}, "range_of_the_methods_in_decades": 4.7}}}, "agreement_of_the_methods": "Each of the defect's volumes and slopes has 3 methods. Of the 10 that aren't close to zero, they agree on every sign, and their range is a median 4% of the largest size.", "series_in_r²SCAN": {"hydrostatic_pressure": {"volume_change_%": [-1.5, 0.0, 1.5], "pressure_GPa": [2.58, 0.0, -2.42], "lowest_form": {"mean_distance_from_N_to_its_6_nearest_Mg_Å": [2.047, 2.056, 2.065], "mean_distance_from_an_empty_site_of_O_to_its_neighbours_Å": [2.099, 2.113, 2.127]}, "saddle": {"mean_distance_from_N_to_its_2_nearest_Mg_Å": [1.84, 1.848, 1.856], "mean_distance_from_an_empty_site_of_O_to_its_neighbours_Å": [2.134, 2.147, 2.16]}, "barrier_eV": [5.374, 5.232, 5.091]}, "biaxial_strain_on_(0 0 1)_unless_another_is_named": {"strain_%": [-2.0, -1.0, 0.0, 1.0, 2.0], "stress_GPa": [-7.88, -3.7, 0.0, 3.26, 6.12], "volume_change_per_unit_strain": 1.39, "lowest_form": {"plane": ["(0 0 1)", "(0 0 1)", null, "(0 1 0)", "(0 1 0)"], "mean_distance_from_N_to_its_6_nearest_Mg_Å": [2.039, 2.048, 2.056, 2.065, 2.073], "mean_distance_from_an_empty_site_of_O_to_its_neighbours_Å": [2.087, 2.1, 2.113, 2.127, 2.141]}, "saddle": {"plane": ["(0 1 0)", "(0 1 0)", null, "(0 0 1)", "(0 0 1)"], "mean_distance_from_N_to_its_2_nearest_Mg_Å": [1.843, 1.845, 1.848, 1.863, 1.878], "mean_distance_from_an_empty_site_of_O_to_its_neighbours_Å": [2.125, 2.136, 2.147, 2.16, 2.174]}, "barrier_eV": [5.349, 5.303, 5.232, 5.001, 4.773]}, "uniaxial_stress_along_[1 1 0]_unless_another_is_named": {"strain_%": [-1.0, 0.0, 1.0], "stress_GPa": [-3.4, 0.0, 3.19], "volume_change_per_unit_strain": 0.66, "lowest_form": {"direction": ["[1 1 0]", null, "[1 0 -1]"], "mean_distance_from_N_to_its_6_nearest_Mg_Å": [2.052, 2.056, 2.06], "mean_distance_from_an_empty_site_of_O_to_its_neighbours_Å": [2.106, 2.113, 2.119]}, "saddle": {"direction": ["[1 1 0]", null, "[1 -1 0]"], "mean_distance_from_N_to_its_2_nearest_Mg_Å": [1.845, 1.848, 1.859], "mean_distance_from_an_empty_site_of_O_to_its_neighbours_Å": [2.141, 2.147, 2.154]}, "barrier_eV": [5.253, 5.232, 5.027]}}, "run_times": ["r²SCAN relaxation and search for lower states of the perfect supercell, in the DFT code (160 atoms): 104 s on 8 vCPUs (AMD EPYC).", "r²SCAN relaxation and search for lower states, in the DFT code (159 atoms): 108 s on 8 vCPUs (AMD EPYC).", "r²SCAN relaxations and searches for lower states under strain of the perfect supercell, in the DFT code, 6 runs (160 atoms): 143 to 324 s each on 8 vCPUs (AMD EPYC).", "r²SCAN relaxations and searches for lower states under strain, in the DFT code (159 atoms): 5,060 s on 8 vCPUs (Intel Xeon).", "r²SCAN saddle search and search for lower states, in the DFT code (159 atoms): 2,680 s on 8 vCPUs (Intel Xeon).", "r²SCAN saddle searches and searches for lower states under strain, in the DFT code (159 atoms): 12,144 s on 8 vCPUs (Intel Xeon).", "HSE06 relaxation and search for lower states of the perfect supercell, in the DFT code (160 atoms): 27 s on one H100.", "HSE06 relaxation and search for lower states, in the DFT code (159 atoms): 24 s on one H100.", "HSE06 saddle search and search for lower states, in the DFT code (159 atoms): 29 s on one H100.", "PBEsol relaxation and search for lower states of the perfect supercell, in the DFT code (160 atoms): 60 s on 8 vCPUs (AMD EPYC).", "PBEsol relaxation and search for lower states, in the DFT code (159 atoms): 237 s on 8 vCPUs (Intel Xeon).", "PBEsol saddle search and search for lower states, in the DFT code (159 atoms): 122 s on 8 vCPUs (AMD EPYC 9755)."]}